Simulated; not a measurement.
{"fragment": "Al(CH3CH(CH3)O)Cl", "formula": "AlC3H7OCl", "face": "γ-TiAl(110)", "about": "Part of a network of reactions for the thermal atomic layer deposition of TiAl on itself. The slab was cut from the crystal at rev-vdW-DF2's lattice (a = 2.808, c = 4.064 Å), and is 8.4 Å thick, with its lowest 57% of atoms held and Al outermost. Its indices are those of the usual four-atom cell, whose a is √2 times that one. In rev-vdW-DF2 it had the lowest surface energy, by only 1 to 3%, of 8 endings of 5 low-index faces that aren't polar, each in its smallest cell, at chemical potentials midway between those of the film's equilibria with its two neighbouring solids. In rev-vdW-DF2's tests of this slab with Cl, CO and an adatom, a finer k-mesh than the energies' moved an energy of adsorption by up to 0.02 eV (1.3%), a wider cell (where the site was the same) by 0.02 eV (1.4%), and more held layers by 0.09 eV (6.0%), where the percentages are of those energies' mean size. The film is taken to be this form of the crystal, though it may grow in another, or be amorphous. The clean slab has no moment in rev-vdW-DF2, but r²SCAN+rVV10 has a magnetic state that is 5 meV an atom lower, which isn't used.", "method": "Plane-wave PAW DFT. rev-vdW-DF2 made the structures and vibrations, from starts that learned potentials proposed, and r²SCAN+rVV10, optB88-vdW and RPBE are single points on those structures. optB88-vdW is close kin to rev-vdW-DF2, so their agreement shows little, and RPBE has no dispersion, so it binds large fragments too weakly. A star marks what is adsorbed. Each fragment is alone in its cell on a clean face, where a film that grows is crowded and rough. Energies are electronic, with no zero-point energy unless they say so. The slab is Al48Ti36, with its lowest 48 atoms held, in a cell of 1.37 nm² by 25 Å, with a dipole correction. Its k-mesh is 2×2 shifted for structures and 3×3 for energies, which are extrapolated from a Gaussian smearing of 0.2 eV. Each energy had a search for lower electronic states. rev-vdW-DF2's also tested for a magnet, and the other methods have spin only where it found one. Free molecules and solids were relaxed in rev-vdW-DF2 too, in cells and meshes of their own, and each method has one cutoff for them and the slab. Atoms count as bonded within 1.22 times the sum of their covalent radii plus 0.1 Å, and hollows of different stacking aren't told apart. Wavenumbers are with the slab held still, so by the reduced mass the stretch of a bond to one of its atoms is too low, by up to about half where that atom is much the lighter.", "search": "The learned potential PET-MAD relaxed 112 starts, which were made by docking it at random sites. It then tried 96 changes to the lowest. Another learned potential relaxed 144 more starts. DFT relaxed 5 of the proposed structures.", "known_errors": ["Against 9 binding energies of H, O and small molecules on Ru, Rh and Ir, derived from measurements, the mean absolute error was 0.33 eV (29% of the mean size) in rev-vdW-DF2, 0.49 (43%) in r²SCAN+rVV10, 0.33 (29%) in optB88-vdW and 0.29 (25%) in RPBE. In rev-vdW-DF2, all of them were too strong. RPBE's error is mostly that of NH₃ and two alkanes, which it binds too weakly or not at all. In rev-vdW-DF2, 7 differences between them of over 0.2 eV (0.61 on average) were 25% off, and 100% had the right sign. So rev-vdW-DF2 missed our pass mark (0.2 eV and 25%, with differences under 50% off and 85% right in sign). Trends between faces are barely tested. No measured case had a halogen, a precursor or a large ligand, or was on Mo or a compound.", "In all 26 whole reactions that were checked against tabulated enthalpies (of metal halides, carbonyls and RuO₄), all four methods put the way from the gaseous precursor to the film too far uphill, by a mean 1.6 to 1.9 eV a molecule (47% to 57% of the mean size). Their spread doesn't show this error, and how it's shared among the steps is unknown.", "A random 75 early fragments were searched again, about three times as hard and from another seed. In rev-vdW-DF2 that found a state over 0.1 eV lower (3% of a mean formation energy) in 6 of them, by at most 0.8 eV. The larger ones among them had had about 50 to 65 starts on PET-MAD, where later ones have 112."], "first_starts_that_became_something_else_on_PET-MAD": {"Al(CH3CH(CH3)O)* + Cl*": 3}, "formation_energy_eV": {"reaction": "Al(solid) + 3 CH4(g) + H2O(g) + HCl(g) → Al(CH3CH(CH3)O)Cl* + 4 H2(g)", "rev-vdW-DF2": -1.69, "r²SCAN+rVV10": -1.64, "optB88-vdW": -1.98, "RPBE": -0.22, "range": "1.76 eV, 127% of their mean size (0.34 eV without RPBE)", "signs": "agree"}, "in_rev-vdW-DF2": {"bonded": "Al to 4 Al and 1 Ti; O to 1 Al", "bonds_to_the_slab_Å": {"Al1–Ti(s)": [2.62], "Al1–Al(s)": [2.75, 2.87, 2.88, 2.98], "O12–Al(s)": [1.91]}, "own_bonds_Å": {"C2–C6": 1.52, "C6–C8": 1.52, "Al1–O12": 1.85, "C6–O12": 1.47, "Al1–Cl13": 2.16}, "bader_charge_e": -0.7, "bader_charges_e": {"Al1": 1.07, "C2": 0.02, "C6": 0.45, "C8": 0.03, "O12": -1.47, "Cl13": -0.83}, "work_function_eV": {"clean": 4.29, "with_it": 4.17}, "d_band_centre_of_the_bonded_atoms_when_clean_eV": 1.13, "largest_move_of_a_slab_atom_Å": 0.23, "structure_Å": "Al1 0.00 0.00 1.33; C2 -3.27 1.71 3.34; H3 -3.61 2.50 2.65; H4 -3.80 0.78 3.11; H5 -3.55 2.02 4.36; C6 -1.77 1.52 3.26; H7 -1.45 0.72 3.95; C8 -0.98 2.78 3.54; H9 -1.26 3.59 2.85; H10 0.10 2.60 3.44; H11 -1.17 3.13 4.57; O12 -1.42 1.02 1.92; Cl13 0.91 -0.73 3.15; Ti(s) 0.06 -0.11 -1.28; Al(s) -2.01 -1.53 -0.05; Al(s) 2.20 -1.50 -0.02; Al(s) -2.10 1.34 0.17; Al(s) 2.19 1.29 -0.01"}, "run_times": ["a search for a fragment's poses with the learned potential PET-MAD (97 atoms): 985 s on 16 vCPUs (Intel Xeon).", "relaxations with a learned potential, and not DFT (97 atoms): 30 s on one shared H100.", "rev-vdW-DF2 relaxation of a slab, 6 runs (84 to 97 atoms): 24 to 830 s each on 16 vCPUs (AMD EPYC, Intel Xeon).", "rev-vdW-DF2 single point on a slab, with a search for lower electronic states, 3 runs (84 to 97 atoms): 22 to 2,012 s each on 16 vCPUs (AMD EPYC, Intel Xeon).", "r²SCAN+rVV10 single point on a slab, with a search for lower electronic states, 2 runs (84 to 97 atoms): 85 to 320 s each on 16 vCPUs (AMD EPYC, Intel Xeon).", "optB88-vdW single point on a slab, with a search for lower electronic states, 2 runs (84 to 97 atoms): 35 to 140 s each on 16 vCPUs (AMD EPYC, Intel Xeon).", "RPBE single point on a slab, with a search for lower electronic states, 2 runs (84 to 97 atoms): 26 to 82 s each on 16 vCPUs (AMD EPYC, Intel Xeon).", "rev-vdW-DF2 force constants of an adsorbate by finite differences in the DFT code, 3 runs (97 atoms): 530 to 1,158 s each on 16 vCPUs (Intel Xeon)."]}